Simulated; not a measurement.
{"formula": "KSr2UO5", "space_group": "Immm", "property": "relaxed structure and formation energy", "method": {"name": "r²SCAN+U (U = 1 eV on uranium)", "program": "dft", "known_error": "On oxides and halides of Ce and uranium in our tests, it missed measured formation enthalpies by 0.04 eV per atom on average."}, "notes": ["A learned potential took the relaxation's first steps, and DFT finished it. No distortion of lower symmetry was looked for, except any that an order of spins or orbitals brings, so the crystal may be unstable against one.", "The values with spin–orbit coupling rest on a further run, with no atom moved and the spins started along c. All the others leave it out.", "The hull is built from a list of measured and predicted phases of these elements, in the same method. Most of those were relaxed by a learned potential and then loosely by DFT, which in a few left the potential's cell as it was.", "The energies of the metals with a U, and of O₂, F₂ and Cl₂, each have a shift that is fitted to measured formation enthalpies.", "A label such as O1 counts that element's sites, in the structure's order.", "The formation energy is relative to bcc K, fcc Sr (ferromagnetic in r²SCAN, unlike the real metal; the moments lower that metal by about 8 meV per Sr atom), uranium's fitted energy and O₂'s fitted energy.", "Our list of phases has no other structure of this formula, so none was compared.", "The moments on uranium are the spins alone, without the orbital moment, which opposes the spin and is usually as large or larger. The real moments on uranium, and their order, may be quite different, or they may vanish.", "Uranium has no stable isotope, so this crystal is radioactive.", "Its gap is called direct or indirect in the zone of the magnetic cell, which is twice as large as the crystal's primitive cell and folds its bands.", "The formation energy isn't corrected for spin–orbit coupling.", "In our tests on UO₂, CeO₂ and CeF₃, the gap in r²SCAN+U was about 1 to 3 eV too narrow (against the measured gaps in Chen and Kaltsoyannis, J. Phys. Chem. C 126, 11426, 2022; Lukens et al., Chemical Science, 2023; and Itoh et al., Journal of Luminescence, 2009).", "With spin–orbit coupling a gap in r²SCAN+U is usually too narrow, so it needn't be nearer the real one than the gap without.", "r²SCAN+U can choose the wrong magnetic order, or give one to a crystal that really has none."], "caution": "Some of these results are doubtful; see the notes after them.", "values": {"formation_energy_eV_per_atom": -3.109, "energy_above_hull_meV_per_atom": 50, "band_gap_eV": 2.56, "gap_is_direct": false, "least_direct_gap_eV": 2.58, "density_g_per_cm3": 5.48, "volume_Å3_per_atom": 17.91, "magnetic_order": "antiferromagnetic", "kind_of_order_is_decided_in_this_method": true, "net_moment_μB_per_formula_unit": 0.0, "band_gap_with_spin_orbit_eV": 2.25, "dimensions_of_bonding": 3, "is_polar": false, "nearest_neighbours_Å": {"U–O": 2.14, "Sr–O": 2.41, "K–O": 3.14}, "neighbours": {"K": "10 O (2 at 3.14 and 8 at 3.21 Å)", "Sr": "7 O (2 at 2.41, 1 at 2.64 and 4 at 2.78 Å)", "U": "6 O (4 at 2.14 and 2 at 2.16 Å) [UO₆ octahedron, angles 82 to 98°]", "O1": "2 U at 2.16 Å (180° apart), 2 Sr at 2.64 Å and 2 K at 3.14 Å", "O2": "1 U at 2.14 Å, 3 Sr (1 at 2.41 and 2 at 2.78 Å) and 2 K at 3.21 Å"}, "shortest_distances_of_other_pairs_Å": {"Sr–U": 3.41, "K–U": 3.82, "Sr–Sr": 3.87, "K–Sr": 3.93}, "lowest_mixture_of_other_formulas": [{"formula": "Sr4U2O9", "space_group": "P2_1/c", "share_of_atoms": 0.556, "formation_energy_eV_per_atom": -3.45, "structure_is_from": "the Materials Project"}, {"formula": "K3Sr2UO6", "space_group": "C2/m", "share_of_atoms": 0.444, "formation_energy_eV_per_atom": -2.794, "structure_is_from": "Alexandria"}], "energy_above_that_mixture_meV_per_atom": 50}, "structure": {"cell": {"a": 4.328, "b": 6.288, "c": 11.848}, "sites": [["K", "2a", 0, 0, 0], ["Sr", "4j", 0.5, 0, 0.2774], ["U", "2c", 0.5, 0.5, 0], ["O", "2d", 0.5, 0, 0.5], ["O", "8l", 0, 0.2239, 0.3638]], "relaxed_in": "r²SCAN+U (U = 1 eV on uranium)", "before_relaxation": {"source": "a calculated one from the Alexandria database", "space_group": "Immm", "cell": {"a": 4.358, "b": 6.349, "c": 11.898}, "sites": [["K", "2a", 0, 0, 0], ["Sr", "4j", 0.5, 0, 0.2773], ["U", "2c", 0.5, 0.5, 0], ["O", "2d", 0.5, 0, 0.5], ["O", "8l", 0, 0.2229, 0.3642]]}}, "notes_on_the_results": {"notes": ["Through its 7 O, Sr shares faces with 2 U, edges with 6 Sr, and corners with 1 Sr and 2 U. Through its 6 O, U shares faces with 4 Sr, and corners with 4 Sr and 2 U (U–O–U 180°). That count leaves out K.", "Occupations of the f shells' natural orbitals, out of 1 for each spin, with U = 1 eV on uranium: U, majority 1.00, 0.26, 0.24, 0.20, 0.09 × 2, 0.07 and minority 0.20, 0.18, 0.15, 0.09, 0.08, 0.07, 0.00. These 5f orbitals are found without spin–orbit coupling, which would mix them, so the real states are combinations of them.", "The electrons with a U may settle in several states, and this is the lowest that a search found in this cell."]}, "run_times": {"relaxation_and_ground_state": ["The learned potential PET-OMat, first guess at the structure, which DFT may not use (9 atoms): 9 s on 4 vCPUs (AMD EPYC).", "r²SCAN+U single point, 15 runs: from 8 s (9 atoms, 48 k-points, light settings) to 71 s (9 atoms, 288 k-points, spin-polarised) on 4 vCPUs (Intel Xeon), summing to 7.5 min.", "r²SCAN+U single point (18 atoms, 144 k-points, spin-polarised): 17 s on 16 vCPUs (AMD EPYC).", "r²SCAN+U search for the lowest filling of the orbitals, 2 runs (spin-polarised, light settings): 19 s (18 atoms, 12 k-points) and 75 s (9 atoms, 16 k-points) on 4 vCPUs (Intel Xeon).", "r²SCAN+U relaxation (9 atoms, 72 k-points, spin-polarised, 6 steps): 90 s on 4 vCPUs (Intel Xeon).", "r²SCAN+U single point with band energies, 3 runs (18 atoms, spin-polarised): from 13 s (30 k-points, bands at 11 k-points) to 62 s (144 k-points, bands at 89 k-points) on 16 vCPUs, summing to 96 s.", "r²SCAN+U+SOC single point with band energies, 2 runs (18 atoms, 30 k-points): 2.5 min (bands at 11 k-points) and 12 min (with a search for the band edges over many further k-points) on 16 vCPUs (Intel Xeon).", "Together these used 5.0 vCPU-hours."]}}